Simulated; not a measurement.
{"formula": "Ca3SnO", "space_group": "Pm-3m", "property": "core-level binding energy in X-ray photoemission", "of": {"line": "Sn 3d5/2"}, "method": {"name": "HSE06 without the valence electrons' spin–orbit coupling, with a core electron taken out of one atom in a supercell of 40 atoms, and the valence electrons relaxed (ΔSCF)", "program": "dft", "known_error": "In our tests without moments, this calculation in HSE06 put 15 measured lines of elements past Ti too low by 0.4 to 2.8 eV, so only differences between one element's crystals should be set against measurements."}, "notes": ["The hole leaves the supercell charged. The DFT code adds 0.11 eV for its periodic images, with the electrons' permittivity of 20.1 that it gives in r²SCAN.", "Counted from the valence band's top, an energy tells as much of that top as of the atom's charge, and a spectrum that is counted from the Fermi level would lie higher.", "The energies are the calculation's own, with no measured line to set their scale. In the supercell, the DFT code's search for a lower state of the electrons was off. Satellites, vibrations and surfaces are left out.", "The remaining notes are on the crystal's structure and ground state.", "With spin–orbit coupling a gap in r²SCAN is usually too narrow, so it needn't be nearer the real one than the gap without."], "caution": "The crystal's structure or ground state is in some doubt; see the notes after the results.", "values": {"binding_energy_from_the_valence_band_top_eV": 481.68, "counted_from": "the valence band's top"}, "structure": {"cell": {"a": 4.817}, "sites": [["Ca", "3c", 0, 0.5, 0.5], ["Sn", "1a", 0, 0, 0], ["O", "1b", 0.5, 0.5, 0.5]], "relaxed_in": "r²SCAN", "starting_structure": "a measured one from the Crystallography Open Database"}, "ground_state": {"method": "r²SCAN", "program": "dft", "energy_above_hull_meV_per_atom": 0, "magnetic_order": "none"}, "notes_on_the_results": {"notes": ["The same calculation in plain r²SCAN gives 484.23 eV. Part of that difference is the core's own, and alike in all of the element's crystals.", "The remaining notes are on the crystal's structure and ground state.", "In r²SCAN, a gap as narrow as this crystal's is often half the real one, or less."]}, "run_times": {"this_property": ["HSE06 single point (5 atoms, 6×6×6 k-mesh): 14 s on 16 vCPUs (AMD EPYC).", "r²SCAN DFPT permittivity and Born charges with their ground state (5 atoms, 250 k-points, 4,394-point k-mesh for the density and further k-points of its own for the field's response): 62 s on 4 vCPUs (AMD EPYC).", "pydefect, image-charge correction: 2 s on 4 vCPUs (AMD EPYC).", "HSE06 ΔSCF core-level binding energy from a ground state and a spin-polarised core-hole run (40 atoms, 3×3×3 k-mesh): 13 min on 16 vCPUs (AMD EPYC).", "r²SCAN single point (5 atoms, 6×6×6 k-mesh): 4 s on 4 vCPUs (AMD EPYC).", "r²SCAN ΔSCF core-level binding energy from a ground state and a spin-polarised core-hole run (40 atoms, 3×3×3 k-mesh): 32 s on 16 vCPUs (AMD EPYC).", "Together these used 3.7 vCPU-hours."]}}